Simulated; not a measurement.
{"formula": "CsI", "space_group": "Pm-3m", "property": "the elastic constants, and the bulk, shear and Young's moduli", "method": {"name": "small strains, starting from the crystal as relaxed in revPBE", "program": "our DFT code", "run_in": "revPBE", "as_run": ["Our DFT code strained the relaxed crystal, in revPBE."], "in_general": "The cell is strained slightly along each independent direction, its atoms are relaxed, and the elastic constants are read from the stresses, in the ground state's own method and magnetic order. The moduli are Hill's means for a dense polycrystal at 0 K. They say how a perfect crystal gives at first, and nothing of when it yields or breaks. Our DFT code, VASP or ABINIT gives the forces and stresses, and our own scripts fit the constants to them. Outside our DFT code they also relax the atoms, and they correct VASP's stress for its cutoff."}, "notes": ["Our DFT code strained the relaxed crystal, in revPBE."], "caution": "Some of these results are doubtful; see the notes after them.", "values": {"bulk_modulus_in_GPa": 7, "shear_modulus_in_GPa": 3, "Young's_modulus_in_GPa": 9}, "structure": {"cell": {"a": 4.827}, "sites": [["Cs", "1a", 0, 0, 0], ["I", "1b", 0.5, 0.5, 0.5]], "relaxed_in": "revPBE", "starting_structure": "a measured one from the Crystallography Open Database"}, "notes_on_the_results": {"notes": ["Elastic constants in GPa (atoms relaxed under strains of about 1%): C₁₁ = 17.5, C₁₂ = 1.7, C₄₄ = 1.7.", "A polycrystal, by Hill's mean: bulk modulus 7.0 GPa, shear modulus 3.3 GPa, Young's modulus 8.6 GPa, Poisson's ratio 0.30. The crystal is so anisotropic that the mean is only a rough guide, since Reuss's and Voigt's bounds put the shear modulus between 2.5 and 4.2 GPa."]}, "run_times": {"this_calculation": ["Our DFT code, revPBE relaxation in a fixed cell for the elastic constants, 2 runs (2 atoms, 256 k-points, 1 step): 2 s each on 4 vCPUs (Intel Xeon)."]}}